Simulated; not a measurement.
{"series": "the step X–H + H on an anion → bare X + H₂, in a cell of charge +1 (X is the site's own atom), at the dangling bonds in a stack of SiO₂ on 4H-SiC(11-20)", "what_changes": "the site", "about": "These values are gathered from the members' own records, and the series may have further members that aren't given here. A pair of members is compared in the methods that have both. The methods disagree on it if two put it in opposite orders, each by more than any stated margin, and it's otherwise too close to tell if one is within that margin. Signs are counted likewise. A percentage is null where the mean size is within the margin. Agreement between methods doesn't show that they're right.", "quantities": [{"quantity": "the barrier from the start, in eV", "methods_and_checks": ["Plane-wave PAW DFT, with waves that fade out about a cutoff of 510 eV and end at 561, the one k-point (¼, ¼, ¼) and 0.01 eV of Gaussian smearing. A learned potential proposed each route, and r²SCAN and HSE06 each relaxed its ends and its elastic band, unless a member's note says otherwise. The other hybrids are single points on HSE06's path, and the other functionals on r²SCAN's. Each member has its own lowest route, so the partner atoms can differ, as well as what the series changes. A route has a start and an end. Each is this route's own local minimum, with the reactants or the products side by side, and their lowest form can lie well under it. A site alone was relaxed once from the clean stack's structure, with no search for lower forms. Against 10 measured activation energies of H₂'s reaction with dangling bonds and of the H's loss, with zero-point terms, HSE06 was 0.35 eV off on average (16% of their size). That missed our marks, but beat predicting no change between like cases. The others' mean misses were: HISS 0.36 eV (17%), r²SCAN 0.39 eV (18%). At the Si and Ge of a channel, its barriers counted from H₂ in the gas were on average 0.33 eV too low (21%), and its energies to free an H atom 0.48 eV too high (18%). Some of the measured barriers count from H₂ dissolved in the oxide, which could move that first error by 0.1 eV (6%) either way. Those are all in Si, SiGe, SiC or SiO₂, and no other material's, passivant's or step's energy was checked. "], "members": [{"member": "a dangling bond on Si, backed by three C, at H162, 0.8 Å into the 4H-SiC from interface 1, 4H-SiC(11-20) under SiO₂", "note": "In HSE06 and r²SCAN the end's H₂ is stretched, so it is bound to the site and not free.", "HSE06": 0.94, "HISS": 1.03, "r²SCAN": 0.85}, {"member": "a dangling bond on Si, backed by three C, at H164, 0.8 Å into the 4H-SiC from interface 2, 4H-SiC(11-20) under SiO₂", "note": "In HSE06 and r²SCAN the end's H₂ is stretched, so it is bound to the site and not free.", "HSE06": 1.02, "HISS": 1.14, "r²SCAN": 0.95}], "agreement": {"margin": 0.05, "all methods": {"on_each_member's_sign": {"agree": 2, "disagree": 0}, "on_each_pair's_order": {"agree": 1, "disagree": 0}}, "HISS against HSE06": {"on_each_member's_sign": {"agree": 2, "disagree": 0}, "on_each_pair's_order": {"agree": 1, "disagree": 0}, "mean_difference": 0.105, "mean_absolute_difference_as_percent_of_the_mean_size": 10.7, "mean_absolute_difference_in_changes_between_members_as_percent_of_their_mean_size": 37.5}, "r²SCAN against HSE06": {"on_each_member's_sign": {"agree": 2, "disagree": 0}, "on_each_pair's_order": {"agree": 1, "disagree": 0}, "mean_difference": -0.08, "mean_absolute_difference_as_percent_of_the_mean_size": 8.2, "mean_absolute_difference_in_changes_between_members_as_percent_of_their_mean_size": 25.0}}}, {"quantity": "the reverse barrier, in eV", "methods_and_checks": ["Plane-wave PAW DFT, with waves that fade out about a cutoff of 510 eV and end at 561, the one k-point (¼, ¼, ¼) and 0.01 eV of Gaussian smearing. A learned potential proposed each route, and r²SCAN and HSE06 each relaxed its ends and its elastic band, unless a member's note says otherwise. The other hybrids are single points on HSE06's path, and the other functionals on r²SCAN's. Each member has its own lowest route, so the partner atoms can differ, as well as what the series changes. A route has a start and an end. Each is this route's own local minimum, with the reactants or the products side by side, and their lowest form can lie well under it. A site alone was relaxed once from the clean stack's structure, with no search for lower forms. Against 10 measured activation energies of H₂'s reaction with dangling bonds and of the H's loss, with zero-point terms, HSE06 was 0.35 eV off on average (16% of their size). That missed our marks, but beat predicting no change between like cases. The others' mean misses were: HISS 0.36 eV (17%), r²SCAN 0.39 eV (18%). At the Si and Ge of a channel, its barriers counted from H₂ in the gas were on average 0.33 eV too low (21%), and its energies to free an H atom 0.48 eV too high (18%). Some of the measured barriers count from H₂ dissolved in the oxide, which could move that first error by 0.1 eV (6%) either way. Those are all in Si, SiGe, SiC or SiO₂, and no other material's, passivant's or step's energy was checked. "], "members": [{"member": "a dangling bond on Si, backed by three C, at H162, 0.8 Å into the 4H-SiC from interface 1, 4H-SiC(11-20) under SiO₂", "note": "In HSE06 and r²SCAN the end's H₂ is stretched, so it is bound to the site and not free.", "HSE06": 0.1, "HISS": 0.14, "r²SCAN": 0.06}, {"member": "a dangling bond on Si, backed by three C, at H164, 0.8 Å into the 4H-SiC from interface 2, 4H-SiC(11-20) under SiO₂", "note": "In HSE06 and r²SCAN the end's H₂ is stretched, so it is bound to the site and not free.", "HSE06": 0.14, "HISS": 0.19, "r²SCAN": 0.14}], "agreement": {"margin": 0.05, "all methods": {"on_each_member's_sign": {"agree": 2, "disagree": 0}, "on_each_pair's_order": {"agree": 0, "disagree": 0, "too_close_to_tell": 1}}, "HISS against HSE06": {"on_each_member's_sign": {"agree": 2, "disagree": 0}, "on_each_pair's_order": {"agree": 0, "disagree": 0, "too_close_to_tell": 1}, "mean_difference": 0.045, "mean_absolute_difference_as_percent_of_the_mean_size": 37.5, "mean_absolute_difference_in_changes_between_members_as_percent_of_their_mean_size": null}, "r²SCAN against HSE06": {"on_each_member's_sign": {"agree": 2, "disagree": 0}, "on_each_pair's_order": {"agree": 0, "disagree": 0, "too_close_to_tell": 1}, "mean_difference": -0.02, "mean_absolute_difference_as_percent_of_the_mean_size": 16.7, "mean_absolute_difference_in_changes_between_members_as_percent_of_their_mean_size": null}}}, {"quantity": "the reaction energy, in eV", "methods_and_checks": ["Plane-wave PAW DFT, with waves that fade out about a cutoff of 510 eV and end at 561, the one k-point (¼, ¼, ¼) and 0.01 eV of Gaussian smearing. A learned potential proposed each route, and r²SCAN and HSE06 each relaxed its ends and its elastic band, unless a member's note says otherwise. The other hybrids are single points on HSE06's path, and the other functionals on r²SCAN's. Each member has its own lowest route, so the partner atoms can differ, as well as what the series changes. A route has a start and an end. Each is this route's own local minimum, with the reactants or the products side by side, and their lowest form can lie well under it. A site alone was relaxed once from the clean stack's structure, with no search for lower forms. Against 10 measured activation energies of H₂'s reaction with dangling bonds and of the H's loss, with zero-point terms, HSE06 was 0.35 eV off on average (16% of their size). That missed our marks, but beat predicting no change between like cases. The others' mean misses were: HISS 0.36 eV (17%), r²SCAN 0.39 eV (18%). At the Si and Ge of a channel, its barriers counted from H₂ in the gas were on average 0.33 eV too low (21%), and its energies to free an H atom 0.48 eV too high (18%). Some of the measured barriers count from H₂ dissolved in the oxide, which could move that first error by 0.1 eV (6%) either way. Those are all in Si, SiGe, SiC or SiO₂, and no other material's, passivant's or step's energy was checked. "], "members": [{"member": "a dangling bond on Si, backed by three C, at H162, 0.8 Å into the 4H-SiC from interface 1, 4H-SiC(11-20) under SiO₂", "note": "In HSE06 and r²SCAN the end's H₂ is stretched, so it is bound to the site and not free.", "HSE06": 0.84, "HISS": 0.89, "r²SCAN": 0.79}, {"member": "a dangling bond on Si, backed by three C, at H164, 0.8 Å into the 4H-SiC from interface 2, 4H-SiC(11-20) under SiO₂", "note": "In HSE06 and r²SCAN the end's H₂ is stretched, so it is bound to the site and not free.", "HSE06": 0.88, "HISS": 0.96, "r²SCAN": 0.81}], "agreement": {"margin": 0.05, "all methods": {"on_each_member's_sign": {"agree": 2, "disagree": 0}, "on_each_pair's_order": {"agree": 0, "disagree": 0, "too_close_to_tell": 1}}, "HISS against HSE06": {"on_each_member's_sign": {"agree": 2, "disagree": 0}, "on_each_pair's_order": {"agree": 0, "disagree": 0, "too_close_to_tell": 1}, "mean_difference": 0.065, "mean_absolute_difference_as_percent_of_the_mean_size": 7.6, "mean_absolute_difference_in_changes_between_members_as_percent_of_their_mean_size": null}, "r²SCAN against HSE06": {"on_each_member's_sign": {"agree": 2, "disagree": 0}, "on_each_pair's_order": {"agree": 0, "disagree": 0, "too_close_to_tell": 1}, "mean_difference": -0.06, "mean_absolute_difference_as_percent_of_the_mean_size": 7.0, "mean_absolute_difference_in_changes_between_members_as_percent_of_their_mean_size": null}}}]}